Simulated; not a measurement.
{"formula": "TlPu(SO4)2", "space_group": "C2/m", "property": "magnetic ground state among collinear orders", "method": {"name": "r²SCAN", "program": "dft", "known_error": "On compounds of Ce, Yb and the actinides in our tests, it told rightly whether a magnet has a net moment or is an antiferromagnet in 29 of 41, and gave moments to 30 of 43 that have no magnetic order."}, "notes": ["The moments are spins alone, and a site's is that within a sphere whose radius is about 0.4 of its atom's shortest bond.", "The values with spin–orbit coupling rest on a further run, with no atom moved and the spins started along c. All the others leave it out. A small change in an actinide's spin doesn't show that the coupling matters little.", "A partly filled 5f shell has several states in r²SCAN, and a calculation can end in one that is up to 0.1 eV per atom above the lowest, with another gap and another ranking of the magnetic orders. An order of the 5f electrons can distort a crystal far more here than it really does: in our tests it strained a cubic one by 3.5%.", "The moments on plutonium are the spins alone, without the orbital moment, which opposes the spin and is usually as large or larger. The real moments on plutonium, and their order, may be quite different, or they may vanish. With five 5f electrons plutonium's real moment is about 1 μB at most, and with six it is zero, so a larger spin here doesn't mean a larger real moment.", "r²SCAN puts the filled 5f levels of plutonium too high and the empty ones too low, so the real gap may be much wider than r²SCAN's, as it was by 1.5 to 2 eV in our tests of three dioxides.", "The ground state's two gaps alone don't show whether spin–orbit coupling has inverted the bands.", "With spin–orbit coupling a gap in r²SCAN is usually too narrow, unless the bands are inverted, so it needn't be nearer the real one than the gap without."], "caution": "Some of these results are doubtful; see the notes after them.", "values": {"magnetic_order": "ferromagnetic", "kind_of_order_is_decided_in_this_method": false, "net_moment_μB_per_formula_unit": 5.0, "magnetisation_T": 0.3, "site_moments_μB": {"Pu": 4.49}, "with_spin_orbit": {"sizes_of_spin_moments_μB": {"Pu": 4.34}, "net_spin_moment_μB_per_formula_unit": 4.87}, "without_it_on_the_same_k_points": {"sizes_of_spin_moments_μB": {"Pu": 4.49}, "net_spin_moment_μB_per_formula_unit": 5.0}, "list_of_orders_from_another_structure_or_filling": [{"order": "spins opposed in none of the Pu–Pu pairs at 4.88 Å and all at 8.85 Å", "energy_meV_per_magnetic_atom": -0.2}, {"order": "parallel spins", "energy_meV_per_magnetic_atom": 0}, {"order": "spins opposed in all of the Pu–Pu pairs at 4.88 Å and none at 8.85 Å", "energy_meV_per_magnetic_atom": 0.0}, {"order": "spins opposed in half of the Pu–Pu pairs at 4.88 Å and none at 8.85 Å", "energy_meV_per_magnetic_atom": 0.1}]}, "structure": {"cell": {"a": 8.134, "b": 5.413, "c": 8.848, "beta": 93.92}, "sites": [["Tl", "2a", 0, 0, 0], ["Pu", "2c", 0, 0, 0.5], ["S", "4i", 0.4018, 0, 0.7214], ["O", "4i", 0.2849, 0, 0.5825], ["O", "4i", 0.321, 0, 0.862], ["O", "8j", 0.0073, 0.2762, 0.7103]], "relaxed_in": "r²SCAN", "starting_structure": "a calculated one from the Alexandria database"}, "ground_state": {"method": "r²SCAN", "program": "dft", "energy_above_hull_meV_per_atom": 0}, "notes_on_the_results": {"notes": ["By their coarse meshes of k-points, the list's energies can be several meV off.", "The runs in the list of orders had another structure, spin state or filling of the orbitals than the ground state, so their energies don't measure the coupling of its spins.", "The lowest orders that were compared lie within 1 meV per magnetic atom of each other, so in this method the crystal would order only below about 10 K, if at all, unless other pairs of spins couple more strongly.", "The crystal's relaxation moved far from the starting structure.", "The crystal's relaxation began in space group P-3m1 with 12 atoms in the primitive cell, and didn't keep that symmetry.", "The magnetic order is undecided, since the lowest states are too close to rank with confidence. One of them has opposed spins and no net moment, and the values are for another.", "This is the lowest state found from 15 collinear starts. The list's distances and energies, per Pu, are from rougher runs with fewer k-points, on one structure close to the final one. With the two compared states relaxed and with the full k-points, the best other state lies within 0.1 meV per Pu of it. In the rougher runs, an opposed order at +0.1 meV per Pu has a gap in r²SCAN that is 0.06 eV wider than parallel spins'. The list leaves out further states, from +0.2 up.", "The starting structure's symmetry leaves electrons in a partly filled degenerate level, so strains that split it were tried too, and led to this state.", "Parallel spins gain 494 meV per Pu on leaving the crystal's symmetry, under which the electrons share a degenerate level's orbitals equally. That comes from filling some of those orbitals rather than others, together with the distortion, and mostly from the filling if the atoms hardly move.", "Spin–orbit coupling, which the search of orders leaves out, splits an f shell's levels by itself, so the real crystal may gain nothing by distorting."]}}